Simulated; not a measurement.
{"formula": "RbTlBr2", "space_group": "P4/mmm", "property": "refractive index and optical absorption", "method": {"name": "r²SCAN with spin–orbit coupling, by independent particles, with the shift that would give HSE06's gap without the coupling, and without excitons, local fields or phonons", "program": "dft", "known_error": "In our tests it missed 15 measured gaps of compounds of Tl, Pb or Bi by 0.4 eV on average, mostly too low, and eight refractive indices were 4% too high."}, "notes": ["Each transition is smeared by 0.1 eV, which limits how well an onset is placed.", "In our tests on five halides of Tl or Pb, HSE06's gap with the coupling was 0.4 to 1.0 eV narrower than the measured one.", "The remaining notes are on the crystal's structure and ground state.", "Without spin–orbit coupling, the gap in r²SCAN+rVV10 of a halide of Tl or Pb is typically about 10% too narrow.", "With spin–orbit coupling a gap in r²SCAN+rVV10 is usually too narrow, so it needn't be nearer the real one than the gap without."], "caution": "Some of these results are doubtful; see the notes after them.", "structure": {"cell": {"a": 5.658, "c": 4.007}, "sites": [["Rb", "1a", 0, 0, 0], ["Tl", "1c", 0.5, 0.5, 0], ["Br", "2e", 0, 0.5, 0.5]], "relaxed_in": "r²SCAN+rVV10", "starting_structure": "a calculated one from the Alexandria database"}, "values": {"refractive_index_at_long_wavelengths": 2.1, "electronic_permittivity": 4.39, "refractive_index_at_589_nm": 2.21, "refractive_index_at_589_nm_by_polarisation": {"across c": 2.22, "along c": 2.2}, "birefringence_at_long_wavelengths": 0.005, "birefringence_at_589_nm": 0.013, "abbe_number": null, "onset_of_direct_absorption_at_1_per_μm_eV": 3.13, "onset_above_band_gap_eV": 0.8, "onset_of_direct_absorption_at_10_per_μm_eV": 3.74, "direct_absorption_at_589_nm_per_μm": 0, "efficiency_of_an_ideal_solar_cell_0.5_μm_thick_by_direct_absorption_percent": 2.5}, "ground_state": {"method": "r²SCAN+rVV10", "program": "dft", "energy_above_hull_meV_per_atom": 1, "magnetic_order": "none"}, "notes_on_the_results": {"notes": ["Every transition is moved up by 0.33 eV, which without the coupling would make the least direct gap 3.47 eV, as in HSE06. The coupling narrows r²SCAN's least direct gap by 0.43 eV, to 2.71 eV, which the shift makes 3.04 eV. It narrows r²SCAN's band gap by 0.38 eV, and the same change turns the 2.71 eV in HSE06 into 2.33 eV.", "All polarisations reach 1 per μm together, at 3.13 eV.", "Up to 10 eV, the mean ε₂, smoothed by 0.1 eV, has a peak of 7.2 at 4.5 eV.", "The mean index rises by 0.1032 from 656 to 486 nm, for an Abbe number of 11.7, which doesn't count, since with phonons the crystal would absorb some of that light across its indirect gap.", "Sunlight (AM1.5G) offers 8.5 mA/cm² above the band gap of 2.33 eV, of which a film 500 nm thick on a mirror, with no reflection at its front, absorbs 1.3 by direct transitions. With only the radiative loss of a perfect absorber with that gap, a film's efficiency would be 2.5%. With so indirect a gap a real film also absorbs with a phonon's help, as silicon does, and could be far more efficient.", "Without the coupling, by the same functional and shift, absorption would reach 1 per μm at 3.59 eV, which is 0.88 eV above its band gap of 2.71 eV; the spread between polarisations would be 0.13 eV; the index at 589 nm would be 2.16; the Abbe number would be 15.0; a film's efficiency would be 0.7%."]}, "run_times": {"this_property": ["r²SCAN single point, 2 runs (4 atoms): 3 s (72 k-points) and 3 s (300 k-points) on 4 vCPUs.", "r²SCAN single point with band energies, 2 runs (4 atoms, 72 k-points): 4 s (bands at 6 k-points) and 5 s (bands at 55 k-points) on 4 vCPUs.", "HSE06 single point with band energies (4 atoms, 64 k-points, bands at 1 k-point): 6 s on 16 vCPUs (AMD EPYC).", "r²SCAN+SOC single point with band energies (4 atoms, 72 k-points, with a search for the band edges over many further k-points): 3 s on 16 vCPUs (AMD EPYC).", "r²SCAN+SOC single point with independent-particle optics (4 atoms, 175 k-points, 37,800-point k-mesh for the optics, 82 bands): 10 min on 16 vCPUs (Intel Xeon).", "r²SCAN single point with independent-particle optics (4 atoms, 175 k-points, 37,800-point k-mesh for the optics, 41 bands): 86 s on 16 vCPUs (Intel Xeon).", "r²SCAN single point with independent-particle optics (4 atoms, 175 k-points, 41 bands, k·p interpolation between the k-points): 12 s on 4 vCPUs (AMD EPYC).", "Together these used 3.2 vCPU-hours."]}}